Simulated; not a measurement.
{"formula": "Mg4Ir2SnSi", "space_group": "P-6m2", "property": "relaxed structure and formation energy", "method": {"name": "r²SCAN", "program": "our DFT code", "known_error": "On alloys and other crystals with few anions or none in our tests, it missed measured formation enthalpies by 0.05 eV per atom and volumes by 1.5% on average. Its competing phases and elements may have used any of our builds. Put on one zero, their energies agreed within 0.13 meV per atom in nine of ten, but about one magnetic run in fifty ended in another state."}, "notes": ["A learned potential took the relaxation's first steps, and DFT finished it. No distortion of lower symmetry was looked for, except any that an order of spins or orbitals brings, so the crystal may be unstable against one.", "The values with spin–orbit coupling rest on a further run, with no atom moved. All the others leave it out. In our tests on six compounds, our DFT code and VASP differed by 0.01 eV per atom on average in the coupling's effect on the formation energy.", "The hull is built from a list of measured and predicted phases of these elements, in the same method. Most of those were relaxed by a learned potential and then loosely by DFT, which in a few left the potential's cell as it was.", "In our tests the cohesive energies of 22 transition metals missed by 0.4 eV per atom on average, and a compound carries its elements' errors in proportion.", "The states at the Fermi level are averaged over about 0.1 eV.", "A label such as Mg1 counts that element's sites, in the structure's order.", "Our list of phases has no other structure of this formula, so none was compared.", "r²SCAN puts grey tin, the reference for Sn, about 0.1 eV per atom too far below white tin, the metal (against the real difference in Mehl et al., arXiv:2010.07168). So a metal's formation energy can be about 0.1 eV too high for each Sn atom, as our fit to measured intermetallics also finds, with a wide scatter. That changes its energy above the hull only where elemental Sn is a competing phase."], "structure": {"cell": {"a": 4.368, "c": 8.705}, "sites": [["Mg", "2g", 0, 0, 0.335], ["Mg", "2h", "1/3", "2/3", 0.1761], ["Ir", "1a", 0, 0, 0], ["Ir", "1d", "1/3", "2/3", 0.5], ["Sn", "1e", "2/3", "1/3", 0], ["Si", "1f", "2/3", "1/3", 0.5]], "relaxed_in": "r²SCAN", "before_relaxation": {"source": "a calculated one from the Open Quantum Materials Database", "space_group": "P-6m2", "cell": {"a": 4.408, "c": 8.702}, "sites": [["Mg", "2g", 0, 0, 0.3338], ["Mg", "2h", "1/3", "2/3", 0.1765], ["Ir", "1a", 0, 0, 0], ["Ir", "1d", "1/3", "2/3", 0.5], ["Sn", "1e", "2/3", "1/3", 0], ["Si", "1f", "2/3", "1/3", 0.5]]}}, "values": {"formation_energy_eV_per_atom": -0.483, "energy_above_hull_meV_per_atom": 64, "cohesive_energy_eV_per_atom": 4.11, "band_gap_eV": 0.0, "states_at_fermi_level_per_eV_per_atom": 0.29, "unenhanced_sommerfeld_coefficient_mJ_per_K2_per_mol_of_atoms": 0.68, "density_g_per_cm3": 7.25, "volume_Å3_per_atom": 17.98, "magnetic_order": "none", "formation_energy_with_spin_orbit_eV_per_atom": -0.471, "band_gap_with_spin_orbit_eV": 0.0, "states_at_fermi_level_with_spin_orbit_per_eV_per_atom": 0.32, "dimensions_of_bonding": 3, "is_polar": false, "nearest_neighbours_Å": {"Ir–Si": 2.52, "Ir–Sn": 2.52, "Mg–Ir": 2.82, "Mg–Mg": 2.87}, "neighbours": {"Mg1": "4 Mg (1 at 2.87 and 3 at 2.88 Å), 4 Ir (3 at 2.90 and 1 at 2.92 Å) and 3 Si at 2.90 Å", "Mg2": "4 Ir (1 at 2.82 and 3 at 2.95 Å), 4 Mg (3 at 2.88 and 1 at 3.07 Å) and 3 Sn at 2.95 Å", "Ir1": "3 Sn at 2.52 Å and 8 Mg (2 at 2.92 and 6 at 2.95 Å)", "Ir2": "3 Si at 2.52 Å and 8 Mg (2 at 2.82 and 6 at 2.90 Å)", "Sn": "3 Ir at 2.52 Å and 6 Mg at 2.95 Å", "Si": "3 Ir at 2.52 Å and 6 Mg at 2.90 Å"}, "lowest_mixture_of_other_formulas": [{"formula": "Mg2IrSi", "space_group": "P6_3/mmc", "share_of_atoms": 0.5, "formation_energy_eV_per_atom": -0.642, "structure_is_from": "OQMD"}, {"formula": "Mg2IrSn", "space_group": "P6_3/mmc", "share_of_atoms": 0.5, "formation_energy_eV_per_atom": -0.452, "structure_is_from": "OQMD"}], "energy_above_that_mixture_meV_per_atom": 64}, "notes_on_the_results": {"notes": ["The formation energy is relative to hcp Mg, fcc Ir, grey Sn and diamond Si.", "No moments survive from a start with parallel spins."]}, "run_times": {"relaxation_and_ground_state": ["The learned potential PET-MAD, first guess at the structure, which DFT may not use (8 atoms): 12 s on 4 vCPUs (Intel Xeon).", "Our DFT code, r²SCAN single point, 4 runs (8 atoms): from 9 s (256 k-points, light settings) to 16 s (726 k-points) on 4 vCPUs (AMD EPYC), summing to 49 s.", "Our DFT code, r²SCAN relaxation (8 atoms, 405 k-points, 6 steps): 21 s on 4 vCPUs (AMD EPYC).", "Our DFT code, r²SCAN relaxation (8 atoms, 726 k-points, 5 steps): 11 s on 16 vCPUs (AMD EPYC).", "Our DFT code, r²SCAN single point with band energies (8 atoms, 405 k-points, bands at 147 k-points): 30 s on 4 vCPUs (AMD EPYC).", "Our DFT code, r²SCAN single point with density of states (8 atoms, 196 k-points, 1,568-point k-mesh for the density of states): 23 s on 4 vCPUs (AMD EPYC).", "Our DFT code, r²SCAN+SOC single point with density of states (8 atoms, 196 k-points, 1,568-point k-mesh for the density of states): 47 s on 16 vCPUs (Intel Xeon).", "Together these used 24 vCPU-minutes."]}}